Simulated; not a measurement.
{"formula": "Ti2NbAu", "space_group": "P4/mmm", "property": "orbital make-up of the electronic states", "method": {"name": "r²SCAN, with Löwdin's projections of the states", "program": "our DFT code", "known_error": "In our tests on 61 crystals, our DFT code and VASP agreed within 0.05 eV on a centre and 1 point on a share nine times in ten, but another choice of orbitals often changes a share by 10 to 60% of itself, and typically moves a centre by 0.1 eV, or by 0.3 for an early metal's d and 0.7 for a metal's p."}, "notes": ["Our DFT code projects the states on free atoms' orbitals, made orthogonal by Löwdin's method, and our own script averages over energy, so counts and shares are approximate.", "A shell's centre is the mean energy of the middle 80% of its filled states, over all its element's atoms, and its marks are the means around their 10% and 90% points. Its count includes its share of the bonds, so a formally empty shell has one too.", "Energies are from the Fermi level, and states are counted down to −12 eV, or −17 for Ti 3d and Nb 4d. A shell may have gaps between its marks, so its centre is a mean and needn't be a level. Weight in a distant band can pull a mark far out, and the centre too.", "Densities of states are of both spins, and are converged to about 5%, except beside narrow peaks and in dips. Those at the Fermi level are averaged over about 0.1 eV, so beside a steep edge they take in its tail.", "The rest of the states lies in shells that aren't named, such as most elements' outer s, or in no orbital, as between the atoms. Most metals' empty p shells aren't projected on, so their neighbours' counts and shares take in part of that weight.", "These states are calculated without spin–orbit coupling, which would split Au 5d."], "caution": "The crystal's structure or ground state is in some doubt; see the notes after the results.", "structure": {"cell": {"a": 3.271, "c": 6.352}, "sites": [["Ti", "2g", 0, 0, 0.2419], ["Nb", "1c", 0.5, 0.5, 0], ["Au", "1d", 0.5, 0.5, 0.5]], "relaxed_in": "r²SCAN", "starting_structure": "a calculated one from the Alexandria database"}, "values": {"filled_shells": {"Ti 3d": {"electrons_per_atom": 2.9, "centre_eV": -1.41, "lower_mark_eV": -4.5, "upper_mark_eV": -0.2}, "Nb 4d": {"electrons_per_atom": 4.6, "centre_eV": -1.52, "lower_mark_eV": -3.3, "upper_mark_eV": -0.4}, "Au 5d": {"electrons_per_atom": 9.5, "centre_eV": -5.43, "lower_mark_eV": -6.1, "upper_mark_eV": -4.0}}, "states_at_the_fermi_level_per_eV_per_atom": 1.0, "mean_states_per_eV_per_atom_in_ranges_from_the_fermi_level": {"−1.5 to 0 eV": 1.13, "−0.3 to 0 eV": 1.03, "0 to 0.3 eV": 1.0, "0 to 1.5 eV": 0.96}, "shares_at_the_fermi_level_percent": {"Ti 3d": 59, "Nb 4d": 20, "Au 5d": 4, "the rest": 17}, "states_at_the_fermi_level_per_eV_per_atom_of_its_element": {"Ti 3d": 1.18, "Nb 4d": 0.8, "Au 5d": 0.16}}, "ground_state": {"method": "r²SCAN", "program": "our DFT code", "energy_above_hull_meV_per_atom": 54, "magnetic_order": "none"}, "notes_on_the_results": {"notes": ["Within 1.5 eV of the Fermi level the density of states, per eV and atom and averaged over about 0.1 eV, is highest (1.46) at −0.65 eV. It stays above half of that from −1.83 to +0.93 eV, which reaches beyond those 1.5 eV. Within 1.5 eV of the Fermi level it is lowest (0.45) at +1.05 eV.", "The remaining notes are on the crystal's structure and ground state.", "The crystal lies 54 meV per atom above another structure of this formula, one from our own calculations in space group Ama2."]}, "run_times": {"this_property": ["Our DFT code, r²SCAN single point with density of states (4 atoms, 726 k-points, 4,400-point k-mesh for the density of states): 17 s on 4 vCPUs (AMD EPYC)."]}}